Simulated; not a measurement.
{"formula": "C8H8HoNO9", "space_group": "P-1", "property": "band gap under pressure", "method": {"name": "r²SCAN+rVV10, from cells of slightly less and more volume with the shape and atoms relaxed, at 0 K", "program": "our DFT code", "known_error": "In our tests of r²SCAN on nine mostly stiff crystals without moments, the gap's dE/d ln V was on average 1.0 eV from the measured one and its dE/dP 7 meV per GPa, though a soft crystal's error per GPa can be many times that; none of those tests used our PAW files with 4f in the core."}, "notes": ["Its molecules, chains or layers are only weakly bound to one another, so the modulus, and any slope per GPa, is rough.", "With 4f held in the core, the band edges are those of the other electrons, and the real crystal may have a 4f level between them.", "The remaining notes are on the crystal's structure and ground state.", "Ho is calculated as trivalent, with its 4f electrons held in the core, so their moment and levels are left out. Its PAW file is pslibrary's, regenerated with an added f projector that was set by agreement with VASP.", "The gap in r²SCAN+rVV10 is usually too narrow, but the 4f levels that are left out, above all Pr's and Tb's, can really lie inside a wide gap, and make the real one narrower still."], "values": {"gap_slope_with_pressure_meV_per_GPa": -45.1, "gap_slope_with_log_volume_eV": 1.43, "least_direct_gap_slope_with_log_volume_eV": 1.38, "hydrostatic_bulk_modulus_GPa": 31.7}, "structure": {"cell": {"a": 6.374, "b": 9.469, "c": 9.578, "alpha": 72.25, "beta": 78.18, "gamma": 80.57}, "sites": [["N", "2i", 0.2313, 0.0534, 0.4549], ["H", "2i", 0.0328, 0.2474, 0.8668], ["H", "2i", 0.0148, 0.4051, 0.339], ["H", "2i", 0.0567, 0.3543, 0.7104], ["H", "2i", 0.0991, 0.3352, 0.0986], ["H", "2i", 0.1144, 0.2109, 0.5671], ["H", "2i", 0.266, 0.981, 0.5546], ["H", "2i", 0.2761, 1.0083, 0.8023], ["H", "2i", 0.2968, 0.8416, 0.8184], ["Ho", "2i", 0.4113, 0.711, 0.2005], ["C", "2i", 0.0887, 0.2958, 0.3334], ["C", "2i", 0.1361, 0.2554, 0.2013], ["C", "2i", 0.1416, 0.1911, 0.4592], ["C", "2i", 0.226, 0.1133, 0.1969], ["C", "2i", 0.2725, 0.0041, 0.3303], ["C", "2i", 0.2679, 0.0741, 0.0554], ["C", "2i", 0.382, 0.4825, 0.5178], ["C", "2i", 0.446, 0.56, 0.9394], ["O", "2i", 0.0528, 0.6947, 0.2095], ["O", "2i", 0.2624, 0.5528, 0.4257], ["O", "2i", 0.2633, 0.939, 0.7491], ["O", "2i", 0.2879, 0.9407, 0.0546], ["O", "2i", 0.28, 0.181, 0.9343], ["O", "2i", 0.329, 0.3851, 0.638], ["O", "2i", 0.3487, 0.8699, 0.3444], ["O", "2i", 0.3793, 0.6829, 0.9665], ["O", "2i", 0.4341, 0.5253, 0.8256]], "relaxed_in": "r²SCAN+rVV10", "starting_structure": "a measured one from the Crystallography Open Database"}, "ground_state": {"method": "r²SCAN+rVV10", "program": "our DFT code", "energy_above_hull_meV_per_atom": 112, "band_gap_eV": 3.02, "magnetic_order_without_4f_moments": "none"}, "notes_on_the_results": {"notes": ["With 2% less and more volume (steps of 0.02 in ln V), and the shape and atoms relaxed, the pressure changes by +0.66 and −0.60 GPa, which is a bulk modulus of 31.7 GPa. Each 1% of volume changes a by 0.62%, b by 0.23% and c by 0.26%, and the angles too.", "The r²SCAN+rVV10 gap changes by −28 meV when squeezed and by +29 meV when stretched, so dE/d ln V is 1.43 eV and dE/dP is −45.1 meV per GPa.", "The least direct gap changes by −27 meV when squeezed and by +28 meV when stretched, so its dE/d ln V is 1.38 eV and its dE/dP is −43.6 meV per GPa."]}, "run_times": {"this_property": ["Our DFT code, r²SCAN+rVV10 relaxation in a fixed cell, 11 runs (54 atoms, 72 k-points): from 23 s (4 steps) to 4.2 min (7 steps) on 16 vCPUs, summing to 19 min.", "Our DFT code, r²SCAN+rVV10 single point with band energies, 3 runs (54 atoms): from 26 s to 42 s (both of those: 24 k-points, bands at 80 k-points) on 16 vCPUs, summing to 1.7 min.", "Together these used 5.5 vCPU-hours."]}}